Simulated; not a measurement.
{"formula": "Mn2SiO4", "space_group": "Pnma", "property": "band gap and magnetic moments under pressure", "method": {"name": "r²SCAN+U (U = 1.7 eV on Mn), from cells of slightly less and more volume with the shape and atoms relaxed, at 0 K", "program": "dft", "known_error": "In our tests of r²SCAN on nine mostly stiff crystals without moments, the gap's dE/d ln V was on average 1.0 eV from the measured one and its dE/dP 7 meV per GPa, though a soft crystal's error per GPa can be many times that, and those tests say nothing of a magnet's slopes."}, "notes": ["The remaining notes are on the crystal's structure and ground state.", "In our tests on oxides of divalent Mn or Ni, the gap in r²SCAN with a U was mostly too narrow, by up to 1.8 eV.", "r²SCAN+U can choose the wrong magnetic order, or give one to a crystal that really has none."], "values": {"gap_slope_with_pressure_meV_per_GPa": 13.3, "gap_slope_with_log_volume_eV": -1.68, "least_direct_gap_slope_with_log_volume_eV": -1.72, "log_moment_slope_with_log_volume": 0.07, "hydrostatic_bulk_modulus_GPa": 127}, "measured": ["The measured bulk modulus is 129.8 GPa, at room temperature, by Brillouin spectroscopy, on single-crystal grains (Lin and Chen, European Journal of Mineralogy, 2011).", "Crystals usually soften as they warm, so a modulus that is measured at room temperature tends to lie below the true one at 0 K.", "Measured: bulk modulus 128.9 GPa (300 K, adiabatic, isotropic average).", "Measured: bulk modulus 127.88 GPa (olivine, single crystal, 298 K, isothermal, Hill average of single-crystal constants, resonance)."], "structure": {"cell": {"a": 10.586, "b": 6.273, "c": 4.903}, "sites": [["Mn", "4a", 0, 0, 0], ["Mn", "4c", 0.219, 0.25, 0.486], ["Si", "4c", 0.4034, 0.25, 0.9269], ["O", "4c", 0.0467, 0.25, 0.7105], ["O", "4c", 0.4063, 0.25, 0.2575], ["O", "8d", 0.164, 0.5415, 0.2867]], "relaxed_in": "r²SCAN+U (U = 1.7 eV on Mn)", "starting_structure": "a measured one from the Crystallography Open Database"}, "ground_state": {"method": "r²SCAN+U", "program": "dft", "energy_above_hull_meV_per_atom": 0, "band_gap_eV": 2.8, "magnetic_order": "antiferromagnetic"}, "notes_on_the_results": {"notes": ["With 2% less and more volume (steps of 0.02 in ln V), and the shape and atoms relaxed, in the same magnetic order, the pressure changes by +2.65 and −2.43 GPa, which is a bulk modulus of 127 GPa. Each 1% of volume changes a by 0.49%, b by 0.28% and c by 0.22%.", "The r²SCAN+U gap changes by +32 meV when squeezed and by −36 meV when stretched, so dE/d ln V is −1.68 eV and dE/dP is 13.3 meV per GPa.", "The least direct gap changes by +33 meV when squeezed and by −36 meV when stretched, so its dE/d ln V is −1.72 eV and its dE/dP is 13.6 meV per GPa.", "The integral of the spin density's size, which is 1.40 μB per atom, changes by −0.15% when squeezed and by +0.14% when stretched, so d ln m/d ln V is 0.07."]}, "run_times": {"this_property": ["r²SCAN+U relaxation in a fixed cell, 6 runs (28 atoms, 120 k-points, spin-polarised): from 28 s (1 step) to 63 s (5 steps) on 16 vCPUs (AMD EPYC), summing to 4.6 min.", "r²SCAN+U single point with band energies, 3 runs (28 atoms, 120 k-points, bands at 47 k-points, spin-polarised): 29 to 34 s each on 16 vCPUs (AMD EPYC), summing to 95 s.", "Together these used 99 vCPU-minutes."]}}